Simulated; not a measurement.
{"formula": "Ta2Mn3Ru", "space_group": "P6_3/mmc", "property": "magnetic ground state among collinear orders", "method": {"name": "r²SCAN", "program": "dft", "known_error": "On metals of V to Ni other than oxides and halides in our tests, it told rightly whether a magnet has a net moment or is an antiferromagnet in 82 of 96, made strong magnets' net moments 14% too large on average, and gave moments to 13 of 22 that have no magnetic order. Its competing phases and elements may have used any of our builds. Put on one zero, their energies agreed within 0.13 meV per atom in nine of ten, but about one magnetic run in fifty ended in another state."}, "notes": ["The moments are spins alone, and a site's is that within a sphere whose radius is about 0.4 of its atom's shortest bond.", "The values with spin–orbit coupling rest on a further run, with no atom moved and the spins started along c. All the others leave it out.", "Plain r²SCAN's moments in the antiferromagnetic metals that we tested were about right where the measured ones are large, but 1 to 2 μB too high where those are about 2 μB or less. Plain r²SCAN also gives moments, small or large, to many metals that have no magnetic order."], "caution": "Some of these results are doubtful; see the notes after them.", "values": {"magnetic_order": "antiferromagnetic", "kind_of_order_is_decided_in_this_method": true, "net_moment_μB_per_formula_unit": 0.0, "site_moments_μB": {"Ta": [0.15, -0.15], "Mn": [2.6, -2.6, 2.53, -2.53], "Ru": [0.08, -0.08]}, "with_spin_orbit": {"sizes_of_spin_moments_μB": {"Ta": 0.15, "Mn": 2.56}}, "without_it_on_the_same_k_points": {"sizes_of_spin_moments_μB": {"Ta": 0.15, "Mn": 2.56}}, "list_of_orders": [{"order": "the ground state's order (spins opposed in 2/3 of the Mn–Mn pairs at 2.45 Å, none at 2.52 Å and 1/3 at 4.30 Å)", "energy_meV_per_magnetic_atom": -58}, {"order": "spins opposed in none of the Mn–Mn pairs at 2.45 Å, none at 2.52 Å and half at 4.30 Å", "energy_meV_per_magnetic_atom": -28}, {"order": "spins opposed in 2/3 of the Mn–Mn pairs at 2.45 Å, 2/3 at 2.52 Å and 2/3 at 4.30 Å", "energy_meV_per_magnetic_atom": -22}, {"order": "spins opposed in 2/3 of the Mn–Mn pairs at 2.45 Å, none at 2.52 Å and 5/6 at 4.30 Å", "energy_meV_per_magnetic_atom": -15.8}, {"order": "parallel spins", "energy_meV_per_magnetic_atom": 0}]}, "structure": {"cell": {"a": 4.927, "c": 8.16}, "sites": [["Ta", "4f", "1/3", "2/3", 0.0691], ["Mn", "6h", 0.8281, 0.6562, 0.25], ["Ru", "2a", 0, 0, 0]], "relaxed_in": "r²SCAN", "starting_structure": "a calculated one from the Alexandria database"}, "ground_state": {"method": "r²SCAN", "program": "dft", "energy_above_hull_meV_per_atom": 21}, "notes_on_the_results": {"notes": ["By their coarse meshes of k-points, the list's energies can be several meV off.", "Spins are opposed in 2/3 of the Mn–Mn pairs at 2.39 Å and in none at 2.54 Å.", "This is the lowest state found from 20 collinear starts. The list's distances and energies, per Mn, are from rougher runs with fewer k-points, on the structure relaxed from parallel spins. With the two compared states relaxed and with the full k-points, this state lies 90 meV per Mn below parallel spins. The list leaves out further states, from −9.9 up.", "By our own fit to the orders' energies, the couplings compete. So a non-collinear order, which this search leaves out, may be lower.", "In its magnetic order, a distortion strains the crystal by up to 0.9% and shifts atoms by up to 0.04 Å, which is averaged out in the structure that is given."]}}